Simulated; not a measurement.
{"formula": "Nd2OSeF2", "space_group": "P6_3/m", "property": "infrared spectrum", "method": {"name": "r²SCAN, from the harmonic vibrations at Γ and the Born charges", "program": "our DFT code", "known_error": "In our tests of r²SCAN on 200 measured infrared and Raman lines of 41 crystals, half of the frequencies were within 1.6% and nine in ten within 7%, soft ones worst, but no intensity was compared with a measurement; none of those tests used our PAW files with 4f in the core."}, "notes": ["By symmetry, the optical modes are 12Ag + 6E1g + 12E2g, seen in Raman spectra alone; 5Au + 11E1u, seen in infrared spectra alone; and 6Bg + 12Bu + 6E2u, seen in neither.", "Only a few kinds of bond are examined in naming a mode's motion, so it may also stretch others.", "The lines are at their harmonic, transverse frequencies. Stability away from Γ wasn't calculated. Intensities are areas, averaged over directions and for a mole of the formula as it's written. A relative one has the largest as 100, and is null where symmetry forbids the line. Brackets give the direction of the field that is absorbed. Only the main shares of the kinetic energy are given.", "The remaining notes are on the crystal's structure and ground state.", "Nd is calculated as trivalent, with its 4f electrons held in the core, so their moment and levels are left out. Its PAW file is pslibrary's, regenerated with an added f projector that was set by agreement with VASP.", "The gap in r²SCAN is usually too narrow, but the 4f levels that are left out, above all Pr's and Tb's, can really lie inside a wide gap, and make the real one narrower still."], "values": {"infrared_active_lines": 16, "strongest_line_cm-1": 425, "its_intensity_km_per_mol": 704, "total_intensity_km_per_mol": 3074, "highest_polar_longitudinal_frequency_cm-1": 511, "lines": [{"frequency_cm-1": 56, "symmetry": "Bu", "relative_intensity": null, "raman_active": false, "kinetic_energy": "Nd 80%"}, {"frequency_cm-1": 63, "symmetry": "E2u", "relative_intensity": null, "raman_active": false, "kinetic_energy": "Nd 77%, Se 16%"}, {"frequency_cm-1": 71, "symmetry": "E1g", "relative_intensity": null, "raman_active": true, "kinetic_energy": "Nd 74%"}, {"frequency_cm-1": 71, "symmetry": "E2g", "relative_intensity": null, "raman_active": true, "kinetic_energy": "Nd 63%, Se 27%"}, {"frequency_cm-1": 74, "symmetry": "E1u (⊥ c)", "relative_intensity": 0, "raman_active": false, "kinetic_energy": "Nd 78%"}, {"frequency_cm-1": 75, "symmetry": "Ag", "relative_intensity": null, "raman_active": true, "kinetic_energy": "Nd 84%"}, {"frequency_cm-1": 88, "symmetry": "Au (∥ c)", "relative_intensity": 0, "raman_active": false, "kinetic_energy": "Nd 84%"}, {"frequency_cm-1": 91, "symmetry": "Bu", "relative_intensity": null, "raman_active": false, "kinetic_energy": "Nd 92%"}, {"frequency_cm-1": 98, "symmetry": "Bg", "relative_intensity": null, "raman_active": false, "kinetic_energy": "Nd 53%, Se 46%"}, {"frequency_cm-1": 106, "symmetry": "Ag", "relative_intensity": null, "raman_active": true, "kinetic_energy": "Nd 61%, Se 23%, F 16%"}, {"frequency_cm-1": 107, "symmetry": "E2u", "relative_intensity": null, "raman_active": false, "kinetic_energy": "Nd 90%"}, {"frequency_cm-1": 107, "symmetry": "E2g", "relative_intensity": null, "raman_active": true, "kinetic_energy": "Nd 67%, Se 28%"}, {"frequency_cm-1": 108, "symmetry": "Bg", "relative_intensity": null, "raman_active": false, "kinetic_energy": "Nd 93%"}, {"frequency_cm-1": 109, "symmetry": "E1g", "relative_intensity": null, "raman_active": true, "kinetic_energy": "Nd 64%, Se 35%"}, {"frequency_cm-1": 118, "symmetry": "E1u (⊥ c)", "relative_intensity": 6, "raman_active": false, "kinetic_energy": "Nd 56%, Se 39%"}, {"frequency_cm-1": 118, "symmetry": "Ag", "relative_intensity": null, "raman_active": true, "kinetic_energy": "Nd 67%, Se 31%"}, {"frequency_cm-1": 121, "symmetry": "E2u", "relative_intensity": null, "raman_active": false, "kinetic_energy": "Se 76%, Nd 22%"}, {"frequency_cm-1": 125, "symmetry": "Bu", "relative_intensity": null, "raman_active": false, "kinetic_energy": "Nd 50%, Se 46%"}, {"frequency_cm-1": 127, "symmetry": "E1g", "relative_intensity": null, "raman_active": true, "kinetic_energy": "Se 51%, Nd 48%"}, {"frequency_cm-1": 129, "symmetry": "E2g", "relative_intensity": null, "raman_active": true, "kinetic_energy": "Nd 51%, Se 48%"}, {"frequency_cm-1": 131, "symmetry": "Au (∥ c)", "relative_intensity": 27, "raman_active": false, "kinetic_energy": "Se 73%, Nd 26%"}, {"frequency_cm-1": 134, "symmetry": "E1u (⊥ c)", "relative_intensity": 17, "raman_active": false, "kinetic_energy": "Se 49%, Nd 43%"}, {"frequency_cm-1": 136, "symmetry": "Bg", "relative_intensity": null, "raman_active": false, "kinetic_energy": "Nd 50%, Se 49%"}, {"frequency_cm-1": 144, "symmetry": "E2g", "relative_intensity": null, "raman_active": true, "kinetic_energy": "Se 54%, Nd 41%"}, {"frequency_cm-1": 150, "symmetry": "Bu", "relative_intensity": null, "raman_active": false, "kinetic_energy": "Se 80%"}, {"frequency_cm-1": 151, "symmetry": "Ag", "relative_intensity": null, "raman_active": true, "kinetic_energy": "Se 73%, Nd 21%"}, {"frequency_cm-1": 153, "symmetry": "E1u (⊥ c)", "relative_intensity": 22, "raman_active": false, "kinetic_energy": "Se 71%, Nd 23%"}, {"frequency_cm-1": 161, "symmetry": "Ag", "relative_intensity": null, "raman_active": true, "kinetic_energy": "Se 64%, Nd 32%"}, {"frequency_cm-1": 163, "symmetry": "Bu", "relative_intensity": null, "raman_active": false, "kinetic_energy": "Se 55%, Nd 42%"}, {"frequency_cm-1": 167, "symmetry": "E1u (⊥ c)", "relative_intensity": 2, "raman_active": false, "kinetic_energy": "Nd 82%"}, {"frequency_cm-1": 178, "symmetry": "E2g", "relative_intensity": null, "raman_active": true, "kinetic_energy": "Nd 62%, Se 20%, F 17%"}, {"frequency_cm-1": 184, "symmetry": "Ag", "relative_intensity": null, "raman_active": true, "kinetic_energy": "Nd 97%"}, {"frequency_cm-1": 188, "symmetry": "Bu", "relative_intensity": null, "raman_active": false, "kinetic_energy": "Nd 75%, F 24%"}, {"frequency_cm-1": 193, "symmetry": "E2g", "relative_intensity": null, "raman_active": true, "kinetic_energy": "Nd 74%, F 16%"}, {"frequency_cm-1": 196, "symmetry": "Bu", "relative_intensity": null, "raman_active": false, "kinetic_energy": "F 80%, Nd 17%"}, {"frequency_cm-1": 212, "symmetry": "E2g", "relative_intensity": null, "raman_active": true, "kinetic_energy": "F 79%, Nd 16%"}, {"frequency_cm-1": 236, "symmetry": "Au (∥ c)", "relative_intensity": 44, "raman_active": false, "kinetic_energy": "F 83%, Nd 17%", "motion": "stretches Nd–F"}, {"frequency_cm-1": 237, "symmetry": "E1g", "relative_intensity": null, "raman_active": true, "kinetic_energy": "F 87%", "motion": "stretches Nd–F"}, {"frequency_cm-1": 238, "symmetry": "E2u", "relative_intensity": null, "raman_active": false, "kinetic_energy": "F 93%", "motion": "stretches Nd–F"}, {"frequency_cm-1": 240, "symmetry": "Bg", "relative_intensity": null, "raman_active": false, "kinetic_energy": "F 98%", "motion": "stretches Nd–F"}, {"frequency_cm-1": 242, "symmetry": "Bu", "relative_intensity": null, "raman_active": false, "kinetic_energy": "F 80%, Nd 15%", "motion": "stretches Nd–F"}, {"frequency_cm-1": 242, "symmetry": "Ag", "relative_intensity": null, "raman_active": true, "kinetic_energy": "F 87%", "motion": "stretches Nd–F"}, {"frequency_cm-1": 244, "symmetry": "E1u (⊥ c)", "relative_intensity": 77, "raman_active": false, "kinetic_energy": "F 78%, Nd 18%", "motion": "stretches Nd–F"}, {"frequency_cm-1": 252, "symmetry": "E1u (⊥ c)", "relative_intensity": 17, "raman_active": false, "kinetic_energy": "F 82%, Nd 15%", "motion": "stretches Nd–F"}, {"frequency_cm-1": 262, "symmetry": "E2g", "relative_intensity": null, "raman_active": true, "kinetic_energy": "F 81%", "motion": "stretches Nd–F"}, {"frequency_cm-1": 288, "symmetry": "Ag", "relative_intensity": null, "raman_active": true, "kinetic_energy": "F 87%"}, {"frequency_cm-1": 290, "symmetry": "Bu", "relative_intensity": null, "raman_active": false, "kinetic_energy": "F 79%", "motion": "stretches Nd–F"}, {"frequency_cm-1": 300, "symmetry": "E1u (⊥ c)", "relative_intensity": 23, "raman_active": false, "kinetic_energy": "F 92%", "motion": "stretches Nd–F"}, {"frequency_cm-1": 311, "symmetry": "Ag", "relative_intensity": null, "raman_active": true, "kinetic_energy": "F 98%", "motion": "stretches Nd–F"}, {"frequency_cm-1": 316, "symmetry": "Au (∥ c)", "relative_intensity": 37, "raman_active": false, "kinetic_energy": "F 76%, O 21%", "motion": "stretches Nd–F"}, {"frequency_cm-1": 321, "symmetry": "E2g", "relative_intensity": null, "raman_active": true, "kinetic_energy": "F 85%", "motion": "stretches Nd–F"}, {"frequency_cm-1": 321, "symmetry": "E2u", "relative_intensity": null, "raman_active": false, "kinetic_energy": "F 81%", "motion": "stretches Nd–F"}, {"frequency_cm-1": 324, "symmetry": "E1g", "relative_intensity": null, "raman_active": true, "kinetic_energy": "F 91%", "motion": "stretches Nd–F"}, {"frequency_cm-1": 327, "symmetry": "Bg", "relative_intensity": null, "raman_active": false, "kinetic_energy": "F 92%", "motion": "stretches Nd–F"}, {"frequency_cm-1": 330, "symmetry": "Ag", "relative_intensity": null, "raman_active": true, "kinetic_energy": "F 79%", "motion": "stretches Nd–F"}, {"frequency_cm-1": 342, "symmetry": "E1u (⊥ c)", "relative_intensity": 4, "raman_active": false, "kinetic_energy": "F 90%", "motion": "stretches Nd–F"}, {"frequency_cm-1": 359, "symmetry": "E2g", "relative_intensity": null, "raman_active": true, "kinetic_energy": "F 74%, O 25%", "motion": "stretches Nd–F"}, {"frequency_cm-1": 366, "symmetry": "Bu", "relative_intensity": null, "raman_active": false, "kinetic_energy": "F 89%", "motion": "stretches Nd–F"}, {"frequency_cm-1": 379, "symmetry": "E2u", "relative_intensity": null, "raman_active": false, "kinetic_energy": "O 78%, F 19%", "motion": "stretches Nd–O"}, {"frequency_cm-1": 382, "symmetry": "Au (∥ c)", "relative_intensity": 40, "raman_active": false, "kinetic_energy": "O 74%, F 23%", "motion": "stretches Nd–O"}, {"frequency_cm-1": 388, "symmetry": "Ag", "relative_intensity": null, "raman_active": true, "kinetic_energy": "O 87%", "motion": "stretches Nd–O"}, {"frequency_cm-1": 397, "symmetry": "E2g", "relative_intensity": null, "raman_active": true, "kinetic_energy": "O 74%, F 23%", "motion": "stretches Nd–O"}, {"frequency_cm-1": 413, "symmetry": "E1g", "relative_intensity": null, "raman_active": true, "kinetic_energy": "O 91%", "motion": "stretches Nd–O"}, {"frequency_cm-1": 414, "symmetry": "Bg", "relative_intensity": null, "raman_active": false, "kinetic_energy": "O 93%", "motion": "stretches Nd–O"}, {"frequency_cm-1": 425, "symmetry": "E1u (⊥ c)", "relative_intensity": 100, "raman_active": false, "kinetic_energy": "O 85%", "motion": "stretches Nd–O"}, {"frequency_cm-1": 425, "symmetry": "Bu", "relative_intensity": null, "raman_active": false, "kinetic_energy": "O 75%, F 21%", "motion": "stretches Nd–O"}, {"frequency_cm-1": 467, "symmetry": "E1u (⊥ c)", "relative_intensity": 20, "raman_active": false, "kinetic_energy": "O 84%", "motion": "stretches Nd–O"}, {"frequency_cm-1": 471, "symmetry": "E2g", "relative_intensity": null, "raman_active": true, "kinetic_energy": "O 92%", "motion": "stretches Nd–O"}, {"frequency_cm-1": 478, "symmetry": "Ag", "relative_intensity": null, "raman_active": true, "kinetic_energy": "O 94%", "motion": "stretches Nd–O"}, {"frequency_cm-1": 520, "symmetry": "Bu", "relative_intensity": null, "raman_active": false, "kinetic_energy": "O 83%", "motion": "stretches Nd–O"}]}, "structure": {"cell": {"a": 13.825, "c": 3.89}, "sites": [["Nd", "6h", 0.0552, 0.289, 0.25], ["Nd", "6h", 0.1191, 0.6038, 0.25], ["O", "6h", 0.4272, 0.0149, 0.25], ["Se", "6h", 0.4861, 0.2813, 0.25], ["F", "6h", 0.0672, 0.7522, 0.25], ["F", "6h", 0.2097, 0.108, 0.25]], "relaxed_in": "r²SCAN", "starting_structure": "a calculated one from the Materials Project"}, "ground_state": {"method": "r²SCAN", "program": "our DFT code", "energy_above_hull_meV_per_atom": 0, "magnetic_order_without_4f_moments": "none"}, "notes_on_the_results": {"notes": ["The Born charges, as means over directions and each element's atoms, are 3.97 for Nd, −2.75 for O, −2.11 for Se and −1.54 for F. A line's dipole needn't follow from the mean Born charges, since their principal values run from 2.90 to 4.82 for Nd, from −3.44 to −1.98 for O, from −2.77 to −1.44 for Se and from −2.14 to −0.97 for F."]}, "run_times": {"this_property": ["Our DFT code, r²SCAN DFPT Γ-point phonons, permittivity and Born charges with their ground state (36 atoms, 24 k-points, 160-point k-mesh for the field's response in a reduced basis): 86 min on 16 vCPUs (Intel Xeon)."]}}